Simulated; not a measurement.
{"formula": "C20H10F2N2O2", "space_group": "P-1", "property": "point defect", "of": {"defect": "O vacancy"}, "method": {"name": "HSE06 supercell at one k-point, with the atoms held where r²SCAN+rVV10 left them after a search in PBEsol, and corrected for its size", "program": "VASP 6.6.1, with our DFT code for the band gap and the permittivities, and pydefect 0.10.1 for the correction", "known_error": "Seven anion vacancies' levels were 0.5 eV from measured ones on average."}, "notes": ["Charges from +2 to −2 were calculated, in a supercell of 108 atoms whose images lie 9.4 Å apart. There, at one mean-value k-point, away from Γ, VASP relaxed 13 defect structures with PBEsol, and then, with r²SCAN+rVV10, the best at each charge that the defect held. A relaxation stops, often at its first step in the second functional, once it is predicted to gain under 4 meV more in the first or 8 meV in the second, and that gain is counted. One that runs out of steps may have up to 50 meV left. The size correction (after Kumagai and Oba) uses a static permittivity of 2.7 to 4.6 by axis.", "VASP then ran HSE06 on one of the defect's structures and on the perfect cell, with the atoms held. Those are the states that were stable in r²SCAN or might become so, and the hybrid hasn't tested any other charge. The valence-band top is the perfect cell's highest level, moved by r²SCAN's step from its k-point to the true top, and the gap of 3.8 eV is HSE06's by our DFT code.", "The remaining notes are on the crystal's structure and ground state.", "In a crystal of molecules, the gap in r²SCAN+rVV10 was typically 35 to 45% narrower than by G₀W₀ in our tests."], "caution": "Some of these results are doubtful; see the notes after them.", "values": {"host_band_gap_eV": 3.75, "stable_charges": [0], "transition_levels": []}, "structure": {"cell": {"a": 6.849, "b": 7.443, "c": 8.296, "alpha": 108.5, "beta": 93.32, "gamma": 111.17}, "sites": [["C", "2i", 0.0596, 0.1546, 0.4293], ["C", "2i", 0.1539, 0.9564, 0.5742], ["C", "2i", 0.2147, 0.1098, 0.5039], ["C", "2i", 0.2203, 0.8485, 0.0526], ["C", "2i", 0.2322, 0.9234, 0.9203], ["C", "2i", 0.2595, 0.5975, 0.1671], ["C", "2i", 0.262, 0.6718, 0.029], ["C", "2i", 0.2844, 0.8288, 0.7645], ["C", "2i", 0.3116, 0.5728, 0.873], ["C", "2i", 0.3233, 0.6523, 0.7423], ["H", "2i", 0.106, 0.2756, 0.3756], ["H", "2i", 0.1834, 0.9278, 0.1728], ["H", "2i", 0.3405, 0.4346, 0.8548], ["H", "2i", 0.3829, 0.1936, 0.5095], ["H", "2i", 0.3623, 0.5795, 0.6207], ["O", "2i", 0.316, 0.9148, 0.6409], ["N", "2i", 0.263, 0.5391, 0.2805], ["F", "2i", 0.2003, 0.0967, 0.9431]], "relaxed_in": "r²SCAN+rVV10", "starting_structure": "a measured one from the Crystallography Open Database"}, "ground_state": {"method": "r²SCAN+rVV10", "program": "our DFT code", "energy_above_hull_meV_per_atom": 369, "magnetic_order": "none"}, "notes_on_the_results": {"notes": ["The defect is neutral at every Fermi level, with no level found in the gap. No positive state was found to be stable in the gap. No negative state was found to be stable in the gap.", "Counting from the valence-band top, the study from r²SCAN+rVV10's energies, in the same gap, has no level in the gap.", "At a charge of 0, its 2 nearest C (at first 1.37 Å away) move by under 0.05 Å on average, and two C have formed a bond of 1.49 Å.", "HSE06 often makes so wide a gap too narrow, by a few tenths of an eV or, in the widest, by over 2 eV, so levels may lie further from one edge or both than is given, and one just inside the true gap may be missed.", "The remaining notes are on the crystal's structure and ground state.", "Its volume ends 7% smaller than in the measured structure from which it began. The calculation leaves out thermal and zero-point expansion."]}, "run_times": {"this_property": ["Our DFT code, r²SCAN single point, 2 runs (36 atoms): 6 s (36 k-points) and 13 s (120 k-points) on 16 vCPUs (AMD EPYC).", "Our DFT code, r²SCAN single point with band energies, 4 runs (36 atoms): from 9 s (60 k-points, bands at 4 k-points) to 16 s (36 k-points, bands at 106 k-points) on 16 vCPUs, summing to 53 s.", "Our DFT code, HSE06 single point with band energies (36 atoms, 36 k-points, bands at 7 k-points): 2.0 min on 32 vCPUs (Intel Xeon).", "Our DFT code, r²SCAN DFPT Γ-point phonons, permittivity and Born charges with their ground state (36 atoms, 36 k-points, further k-points of its own for the field's response): 62 s on 16 vCPUs (Intel Xeon).", "pydefect, finite-size charge corrections, 10 runs: 2 to 3 s each on 4 vCPUs (AMD EPYC), summing to 22 s.", "Its runs, timed or not, include those on the perfect crystal, and the semilocal search for the defect's structures."]}}